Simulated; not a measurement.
{"formula": "Ba7SrAu3", "space_group": "Cm", "property": "one free layer's structure and bands, and the energy to peel it off the crystal", "method": {"name": "r²SCAN+rVV10", "program": "dft", "known_error": "In our tests its exfoliation energies lay within the wide scatter of measurements for three crystals and 35% under the one measurement for a fourth, and of gapless layers only graphene has been compared, whose work function it put 0.3 eV too low."}, "notes": ["Energies are for each Å² that the layer has in the crystal.", "The layer's values leave out spin–orbit coupling.", "The layer was relaxed with about 14 Å of vacuum between its images, keeping its symmetry, and wasn't tested for distortions or unstable vibrations. Its cell is converged to about 0.3% by its stress, with any steps made between relaxations in fixed cells.", "The space group and the ground state are the bulk crystal's, as are the sizes of the errors in the later notes, though their warnings about the method hold for the layer too."], "caution": "Some of these results are doubtful; see the notes after them.", "values": {"exfoliation_energy_meV_per_Å2": 33.8, "exfoliation_energy_meV_per_atom": 228, "exfoliation_energy_from_a_better_stacking_meV_per_Å2": 34.8, "layer_band_gap_eV": 0.0, "layer_states_at_fermi_level_per_eV_per_atom": 0.94, "layer_work_function_eV": 2.47, "layer_magnetic_order": null, "layer_thickness_between_outermost_nuclei_Å": 3.5, "layer_strain_when_freed_percent": {"least": 1.6, "greatest": 1.7}, "layer_spacing_in_the_crystal_Å": 7.52, "shortest_contact_between_layers_Å": 4.64}, "structure": {"free_layer": {"layer_group_in_its_standard_setting": "p3m1", "cell": {"a": 9.426, "b": 9.426, "gamma": 120.0}, "columns": ["element", "x", "y", "height_Å"], "atoms": [["Ba", 0.5041, 0.0082, -1.748], ["Ba", 0.5041, 0.4959, -1.748], ["Ba", 0.9918, 0.4959, -1.748], ["Ba", 0.6667, 0.3333, 1.741], ["Ba", 0.1629, 0.3259, 1.748], ["Ba", 0.1629, 0.8371, 1.748], ["Ba", 0.6741, 0.8371, 1.748], ["Sr", 0.0, 0.0, -1.579], ["Au", 0.3319, 0.166, -0.004], ["Au", 0.834, 0.166, -0.004], ["Au", 0.834, 0.6681, -0.004]], "relaxed_in": "r²SCAN+rVV10"}, "bulk_crystal": {"cell": {"a": 15.038, "b": 9.28, "c": 10.989, "beta": 133.14}, "sites": [["Ba", "2a", 0, 0, 0], ["Ba", "2a", 0.0963, 0, 0.6775], ["Ba", "2a", 0.5013, 0, 0.0038], ["Ba", "4b", 0.2588, 0.2548, 0.5105], ["Ba", "4b", 0.3434, 0.2443, 0.1706], ["Sr", "2a", 0.6007, 0, 0.6715], ["Au", "2a", 0.5513, 0, 0.3432], ["Au", "4b", 0.2961, 0.2523, 0.8367]], "relaxed_in": "r²SCAN+rVV10", "starting_structure": "a calculated one from the Alexandria database"}}, "ground_state": {"method": "r²SCAN+rVV10", "program": "dft", "energy_above_hull_meV_per_atom": 19, "magnetic_order": "ferromagnetic", "kind_of_order_is_decided_in_this_method": false}, "notes_on_the_results": {"notes": ["Those differ slightly, which adds to the error of any difference between the runs, and can by itself fail a check.", "By an estimate from runs of rigid layers, the crystal would gain 1.0 meV/Å² by sliding its layers to another stacking.", "The crystal's moments died in the free layer, and its values are without them. But its runs passed through a lower state on the way, so it may well be magnetic, and no order is given.", "The shortest contact between the crystal's layers is Ba–Ba, which may be partly a chemical bond, unlike those in the van der Waals crystals of our tests.", "The remaining notes are on the crystal's structure and ground state.", "The magnetic order is undecided, since no order with opposed spins was tried. DFT often gives a metal weak moments that the real one lacks, so this one's may not be real."]}, "run_times": {"this_property": ["r²SCAN+rVV10 single point, 9 runs (11 atoms, 324 k-points, spin-polarised): 4.7 to 13 min each on 16 vCPUs (AMD EPYC), summing to 69 min.", "r²SCAN+rVV10 single point, 3 runs (11 atoms, 36 k-points, spin-polarised, cell with vacuum): 6.8 to 9.0 min each on 16 vCPUs (AMD EPYC), summing to 23 min.", "r²SCAN+rVV10 single point (11 atoms, 36 k-points, cell with vacuum): 2.5 min on 4 vCPUs (AMD EPYC).", "r²SCAN+rVV10 relaxation in a fixed cell, 4 runs (11 atoms, 36 k-points, cell with vacuum): from 1.8 min (3 steps) to 3.6 min (4 steps) on 16 vCPUs (AMD EPYC), summing to 10 min.", "r²SCAN+rVV10 single point with band energies (11 atoms, 36 k-points, bands at 46 k-points, cell with vacuum): 84 s on 16 vCPUs (AMD EPYC).", "Together these used 28 vCPU-hours."]}}